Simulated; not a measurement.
{"formula": "SiAs2Te4", "space_group": "R-3m", "property": "Seebeck coefficient against doping and temperature", "of": {"carriers": "electrons"}, "method": {"name": "Boltzmann equation at a constant relaxation time, on r²SCAN's bands with spin–orbit coupling and without rVV10", "program": "The DFT code and BoltzTraP2 26.3.1", "known_error": "In our tests on six undoped semimetals at 300 K, it had the wrong sign in four, and missed the measured coefficients by 9 to 177 μV/K. In later tests with the DFT code on ScAs and WSi₂, whose bands overlap by over 1 eV, it had the right signs, and missed their small coefficients by up to 7 μV/K. Our only test on a doped crystal whose bands overlap by over 0.1 eV in r²SCAN was Cu₃SbSe₄, which is really a semiconductor, and there it missed measured coefficients by up to 340 μV/K."}, "notes": ["BoltzTraP2 interpolated the bands from 722 k-points that symmetry leaves distinct, and misses further points near the edges by about 3 meV.", "Each mass is that of one parabolic band with as many electrons and the same conductivity or Seebeck coefficient. Those are of the electrons alone, and count the undoped crystal's own among them.", "The values without an axis are for grains of all orientations side by side.", "While one sign of carrier conducts, the coefficient depends on how the relaxation time changes with energy, and not on its length. The second set of values has scattering in proportion to the density of states, which in doped crystals missed measurements by more, nearly always falling short, and sometimes had the wrong sign. Among undoped semimetals it had the measured sign in CoSi, NbP, NbAs, TaAs and ScAs, but on r²SCAN's bands not in Fe₂VAl.", "Doping only moves the Fermi level in the static crystal's bands, which is crude at 10²¹ per cm³. Phonon drag and polarons are left out, and whether the crystal can be so doped or so heated isn't calculated."], "caution": "Some of these results are doubtful; see the notes after them.", "values": {"net_doping_per_cm3": [1e+18, 1e+19, 1e+20, 1e+21], "seebeck_coefficient_microvolt_per_K": {"300 K": [-20, -32, -72, -62], "600 K": [-4, -12, -74, -105], "900 K": [-22, -26, -61, -130]}, "seebeck_coefficient_with_scattering_by_density_of_states_microvolt_per_K": {"300 K": [6, 3, -28, -2], "600 K": [-7, -8, -18, -9], "900 K": [-7, -7, -12, -18]}, "seebeck_coefficient_by_axis_microvolt_per_K": {"a": {"300 K": [-48, -58, -78, -57], "600 K": [-29, -36, -88, -97], "900 K": [-37, -41, -73, -120]}, "c": {"300 K": [79, 71, -24, -83], "600 K": [81, 75, -6, -142], "900 K": [29, 25, -19, -167]}}, "conductivity_over_relaxation_time_1e18_per_ohm_m_s": {"300 K": [12, 13, 20, 120], "600 K": [24, 24, 27, 110], "900 K": [40, 40, 41, 100]}, "conductivity_over_relaxation_time_by_axis_1e18_per_ohm_m_s": {"a": {"300 K": [15, 15, 27, 140], "600 K": [28, 28, 33, 130], "900 K": [46, 46, 49, 120]}, "c": {"300 K": [8.2, 7.8, 6.8, 65], "600 K": [16, 15, 14, 63], "900 K": [28, 27, 27, 65]}}, "undoped_seebeck_coefficient_microvolt_per_K": {"300 K": -19, "600 K": -4, "900 K": -22}, "undoped_seebeck_coefficient_with_scattering_by_density_of_states_microvolt_per_K": {"300 K": 6, "600 K": -7, "900 K": -7}, "undoped_seebeck_coefficient_by_axis_microvolt_per_K": {"a": {"300 K": -46, "600 K": -28, "900 K": -37}, "c": {"300 K": 80, "600 K": 82, "900 K": 29}}, "undoped_conductivity_over_relaxation_time_1e18_per_ohm_m_s": {"300 K": 12, "600 K": 24, "900 K": 40}, "undoped_conductivity_over_relaxation_time_by_axis_1e18_per_ohm_m_s": {"a": {"300 K": 15, "600 K": 28, "900 K": 46}, "c": {"300 K": 8.3, "600 K": 16, "900 K": 28}}, "undoped_carriers_of_each_sign_per_cm3": {"300 K": 3.1e+19, "600 K": 8e+19, "900 K": 1.7e+20}, "fermi_level_above_the_conduction_band_bottom_eV": {"300 K": [0.1, 0.1, 0.15, 0.35], "600 K": [0.1, 0.1, 0.14, 0.32], "900 K": [0.1, 0.1, 0.12, 0.29]}, "conductivity_mass_in_electron_masses": {"300 K": [0.14, 0.14, 0.17, 0.24], "600 K": [0.19, 0.19, 0.2, 0.26], "900 K": [0.23, 0.23, 0.24, 0.28]}, "seebeck_mass_in_electron_masses": {"300 K": [0.75, 0.76, 0.8, 2.1], "600 K": [1.0, 1.0, 1.1, 1.9], "900 K": [1.4, 1.4, 1.5, 1.9]}, "highest_power_factor_over_relaxation_time_1e10_W_per_m_K2_s": {"300 K": 45, "600 K": 120, "900 K": 170}, "doping_at_that_power_factor_per_cm3": {"300 K": 9e+20, "600 K": 1e+21, "900 K": 1e+21}, "seebeck_coefficient_at_that_power_factor_microvolt_per_K": {"300 K": -64, "600 K": -105, "900 K": -130}, "overlap_of_these_bands_eV": 0.16}, "structure": {"cell": {"a": 4.058, "c": 39.458}, "sites": [["Si", "3a", 0, 0, 0], ["As", "6c", 0, 0, 0.4227], ["Te", "6c", 0, 0, 0.1294], ["Te", "6c", 0, 0, 0.2918]], "relaxed_in": "r²SCAN+rVV10", "starting_structure": "a calculated one from the Alexandria database"}, "ground_state": {"method": "r²SCAN+rVV10", "program": "dft", "energy_above_hull_meV_per_atom": 113, "magnetic_order": "none"}, "notes_on_the_results": {"notes": ["The undoped crystal's own electrons and holes change the coefficient by 10 μV/K or more up to 10²⁰ per cm³ at 300 K, up to 10²⁰ at 600 K and up to 10²¹ at 900 K, and the second set's often at heavier doping and lower temperature too. Those values hang on the overlap, and on giving electrons and holes the same relaxation time. r²SCAN can close a real gap. HSE06 gives these bands a gap of 0.02 eV.", "The bands have an overlap of 0.16 eV, against an overlap of 0.10 eV without spin–orbit coupling. A narrow gap or an overlap can change much with the method, and these results with it.", "Within 0.3 eV of their bottom, the conduction bands have minima at the zone-boundary point k = (0, 0, 1.5) (one valley), at a point near k = (0, 0.06, 0.25) (6 valleys, 0.07 eV higher), at a point near k = (0.08, 0.08, 1.5) (6 valleys, 0.10 eV higher), at a point near k = (0, 0.06, 0.53) (6 valleys, 0.26 eV higher) and further off at other points. Here k is in the reciprocal axes of the conventional cell. Valleys with a barrier of under 15 meV between them count as one.", "If the real crystal has a gap, even HSE06 may leave it too narrow or closed, since the structure was relaxed without one, which can move the bonds that set it.", "The undoped values hang on the overlap, and the coefficient above all on the assumption that electrons and holes have the same relaxation time. At 300 K the two sets disagree even in its sign, so the bands alone don't settle it.", "The highest power factor is sought among the dopings of 10¹⁷ to 10²¹ per cm³ that give the coefficient the carriers' own sign, and leave the Fermi level within 0.5 eV of the overlap. At 600 and 900 K it is still rising at one of those limits. At 300 K its coefficient is under 100 μV/K in size, so the carriers' own conduction of heat would leave a poor thermoelectric.", "The remaining notes are on the crystal's structure and ground state.", "The ground state's bands, in r²SCAN+rVV10, touch or overlap only slightly, and that functional can close a real gap."]}, "run_times": {"this_property": ["r²SCAN single point, 2 runs (7 atoms): 6 s (64 k-points) and 9 s (256 k-points) on 4 vCPUs (AMD EPYC).", "r²SCAN single point with band energies, 4 runs (7 atoms, 128 k-points): from 10 s (bands at 90 k-points) to 16 s (bands at 110 k-points) on 4 vCPUs (AMD EPYC), summing to 52 s.", "r²SCAN single point with band energies (7 atoms, 128 k-points, bands at 499 k-points): 8 s on 16 vCPUs (AMD EPYC).", "r²SCAN+SOC single point with band energies, 4 runs (7 atoms, 98 k-points): from 10 s (bands at 30 k-points) to 36 s (bands at 263 k-points) on 16 vCPUs, summing to 1.8 min.", "BoltzTraP2, band interpolation and Boltzmann transport (7 atoms, 8 bands, 722 irreducible k-points): 25 s on 4 vCPUs (AMD EPYC).", "BoltzTraP2, band interpolation and search for valleys (7 atoms, 8 bands, 722 irreducible k-points): 23 s on 4 vCPUs (AMD EPYC).", "Together these used 38 vCPU-minutes."]}}